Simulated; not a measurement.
{"formula": "DyTaO4", "space_group": "C2/c", "property": "lattice thermal conductivity", "of": {"temperature_K": 600}, "method": {"name": "the phonons' Boltzmann equation with three-phonon, four-phonon and isotope scattering, and wave-like tunnelling between branches, on forces from r²SCAN", "program": "Our DFT code, phono3py 4.13 and FourPhonon 1.3, with our own scripts for the force constants", "known_error": "In our test of r²SCAN near 300 K on 7 crystals with such strongly damped phonons, it was typically a factor of 1.4 from the measured value, and mostly too low."}, "notes": ["The crystal is taken as perfectly ordered, and any mixing of its elements on one kind of site, as in a solid solution, would usually lower the conductivity, and greatly if their masses differ widely.", "The conductivity is a mean over directions, for the perfect lattice as it is at 0 K, whether or not that survives to this temperature.", "The force constants were fitted to the forces in 118 randomly displaced supercells, with Born charges found by perturbation theory in our DFT code with r²SCAN.", "The strongest bonds set the cubic forces' share, which says little of a loosely held atom.", "The carriers' medians are weighted by the heat that each mode carries, and that of the free path needn't be the product of the other two. These medians follow whichever modes still carry the heat, so more scattering can raise them.", "Branches are counted from the lowest at each wavevector.", "The phonons' mesh has 770 wavevectors, and a listed mode's share of the heat is that of all its equivalent wavevectors together. The modes nearest Γ also stand for the longer waves that the mesh misses, so their shares, and those of the lowest frequencies, depend on the mesh.", "Tunnelling between branches is in the conductivity, and is left out of the shares of the heat and of the medians.", "The 4f levels of Dy, which scatter phonons and hold heat in a real crystal, are left out.", "An element's sites are numbered in the order in which the structure lists them.", "Wavevectors q are in the reciprocal axes of the conventional cell. After ≡ comes the shortest equivalent one.", "Our tests of these vibrations against measurement had no crystal with a partly filled 4f shell in the core.", "The values leave out spin–orbit coupling.", "The remaining notes are on the crystal's structure and ground state.", "Dy is calculated as trivalent, with its 4f electrons held in the core, so their moment and levels are left out. Its PAW file is pslibrary's, regenerated with an added f projector that was set by agreement with VASP.", "The gap in r²SCAN is usually too narrow, but the 4f levels that are left out, above all Pr's and Tb's, can really lie inside a wide gap, and make the real one narrower still.", "The ground state's values with spin–orbit coupling are our DFT code's without it, plus the changes that VASP finds in r²SCAN, since our DFT code can't add it with our PAW files that hold 4f electrons in the core."], "caution": "Some of these results are doubtful; see the notes after them.", "values": {"conductivity_W_per_m_K": 3.1, "conductivity_by_axis_W_per_m_K": {"a": 3.6, "b": 2.5, "c": 3.5}, "principal_conductivities_W_per_m_K": [2.5, 3.2, 3.6], "isotopically_pure_conductivity_W_per_m_K": 3.1, "conductivity_in_100_nm_grains_W_per_m_K": 2.6, "conductivity_by_axis_within_one_100_nm_grain_W_per_m_K": {"a": 3.1, "b": 2.1, "c": 3.0}, "frequency_below_which_heat_is_carried_in_100_nm_grains_cm-1": {"50%": 83, "90%": 412}, "percent_of_heat_by_the_lowest_three_branches_in_100_nm_grains": 58, "lattice_thermal_diffusivity_mm2_per_s": 1.0, "isochoric_heat_capacity_MJ_per_m3_K": 3.13, "heat_carriers": {"median_free_path_nm": 8.6, "median_speed_km_per_s": 2.7, "median_lifetime_ps": 3.1, "percent_of_heat_capacity_that_carries_half_the_heat": 1.1}, "frequency_below_which_heat_is_carried_cm-1": {"50%": 71, "90%": 381}, "percent_of_heat_by_frequency_cm-1": {"0 to 100": 64, "100 to 200": 18, "200 to 300": 4, "300 to 400": 5, "400 to 500": 3, "500 to 600": 2, "over 600": 4}, "percent_of_heat_by_branch": {"1": 16, "2": 26, "3": 23, "4": 2, "5": 3, "6": 3, "7 to 36": 26}, "modes_that_carry_the_most_heat": [{"branch": 3, "at": "q = (0, 0, 1/11)", "equivalent_wavevectors": 2, "frequency_cm-1": 45, "speed_km_per_s": 5.5, "lifetime_ps": 17, "percent_of_heat": 3.0}, {"branch": 3, "at": "q = (0, 1/5, 0)", "equivalent_wavevectors": 2, "frequency_cm-1": 32, "speed_km_per_s": 5.1, "lifetime_ps": 24, "percent_of_heat": 2.8}, {"branch": 3, "at": "q = (1/7, 0, 0)", "equivalent_wavevectors": 2, "frequency_cm-1": 52, "speed_km_per_s": 5.6, "lifetime_ps": 15, "percent_of_heat": 2.6}, {"branch": 2, "at": "q = (1/7, 0, −1/11)", "equivalent_wavevectors": 2, "frequency_cm-1": 25, "speed_km_per_s": 3.4, "lifetime_ps": 40, "percent_of_heat": 2.5}, {"branch": 2, "at": "q = (0, 0, 1/11)", "equivalent_wavevectors": 2, "frequency_cm-1": 24, "speed_km_per_s": 3.1, "lifetime_ps": 33, "percent_of_heat": 1.9}, {"branch": 1, "at": "q = (1/7, 1/5, −1/11)", "equivalent_wavevectors": 4, "frequency_cm-1": 28, "speed_km_per_s": 3.0, "lifetime_ps": 22, "percent_of_heat": 1.7}, {"branch": 3, "at": "q = (1/7, 1/5, 0)", "equivalent_wavevectors": 4, "frequency_cm-1": 57, "speed_km_per_s": 5.1, "lifetime_ps": 7.0, "percent_of_heat": 1.7}, {"branch": 3, "at": "q = (0, 1/5, 1/11)", "equivalent_wavevectors": 4, "frequency_cm-1": 53, "speed_km_per_s": 5.0, "lifetime_ps": 6.9, "percent_of_heat": 1.6}], "heat_capacity_weighted_anharmonic_linewidth_percent_of_frequency": 4.7, "cubic_forces_at_classical_thermal_displacements_percent_of_harmonic": 20, "four_phonon_percent_of_heat_carrying_phonons_scattering": 10, "tunnelling_percent_of_conductivity": 18}, "structure": {"cell": {"a": 6.985, "b": 10.946, "c": 5.058, "beta": 130.72}, "sites": [["Dy", "4e", 0, 0.1312, 0.25], ["Ta", "4e", 0, 0.6022, 0.25], ["O", "8f", 0.1576, 0.2899, 0.6603], ["O", "8f", 0.2432, 0.4686, 0.2117]], "relaxed_in": "r²SCAN", "starting_structure": "a calculated one from the Materials Project"}, "ground_state": {"method": "r²SCAN", "program": "our DFT code", "energy_above_hull_meV_per_atom": 0, "magnetic_order_without_4f_moments": "none"}, "notes_on_the_results": {"notes": ["The direction of the lowest principal value lies along b.", "The conductivity would be 9% higher without four-phonon scattering, and 1% lower in the relaxation-time approximation.", "Our own correction for the longest sound waves, which phono3py's mesh samples poorly, gives 11% of the conductivity.", "The grains' walls are taken to scatter every phonon. The conductivity in grains includes 0.57 W/(m K) of tunnelling, which was calculated again with the walls' scattering added to the modes' widths. The values by axis within one grain include tunnelling.", "Tunnelling isn't calculated again for the mean values without four-phonon scattering and with one isotope of each element, but is held at 0.56 W/(m K).", "By the fitted force constants, the lowest optical mode at Γ is 108 cm⁻¹, moving the atoms mostly along b, with 55% of its kinetic energy on Ta and 35% on Dy; and the lowest mode of the waves that double the cell, at the zone-boundary point q = (1, 0, 0) ≡ (0, 1, 0), is 64 cm⁻¹, with 57% of its kinetic energy on Ta, 31% on Dy and 12% on O (10% on O2). A mode can be low because its atoms are heavy, so these shares needn't show which atom is held most loosely.", "At 600 K its phonons are strongly damped. Heat then also shifts their frequencies, which is left out, and can change the value by a third or more.", "A separate calculation of its harmonic spectrum, by frozen waves, found no imaginary mode at its own wavevectors."]}, "run_times": {"this_property": ["Drawing of randomly displaced supercells: 2 s on 4 vCPUs (AMD EPYC).", "Our DFT code, r²SCAN single point, 108 runs: from 11 s (36 atoms, 4 k-points) to 28 s (60 atoms, 6 k-points) on 4 vCPUs (AMD EPYC), summing to 36 min.", "Our DFT code, r²SCAN single point, 14 runs (60 atoms): from 10 s (2×2×2 k-mesh) to 18 s (12 k-points) on 16 vCPUs (AMD EPYC), summing to 2.7 min.", "Our DFT code, r²SCAN DFPT permittivity and Born charges with their ground state (12 atoms, 75 k-points, 144-point k-mesh for the field's response in a reduced basis, 672-point k-mesh for the sum of the electric susceptibility): 2.0 min on 16 vCPUs (AMD EPYC).", "phono3py and FourPhonon, phonon Boltzmann transport with three-phonon scattering and randomly sampled four-phonon processes, after a fit of force constants to given forces (12 atoms, 770 three-phonon q-points): 6.2 min on 16 vCPUs (AMD EPYC).", "Together these used 5.3 vCPU-hours."]}}